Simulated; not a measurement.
{"step": "Si3H8* → SiH3SiHSiH3* + H*", "covered_by": "CH2CHCH2*, 3 in the cell, or 2.9 a nm²", "face": "δ-Ni₂Si(100)", "about": "Part of a network of reactions for the thermal atomic layer deposition of Ni2Si on itself. The slab was cut from the crystal at rev-vdW-DF2's lattice (a = 5.016, b = 3.715, c = 7.040 Å), and is 6.9 Å thick, with its lowest 44% of atoms held and Ni outermost. In rev-vdW-DF2 it had the lowest surface energy, by only 1 to 3%, of 57 endings of 9 low-index faces that aren't polar, each in its smallest cell, at chemical potentials midway between those of the film's equilibria with its two neighbouring solids. In rev-vdW-DF2's tests of this slab with Cl, CO and an adatom, a finer k-mesh than the energies' moved an energy of adsorption by up to 0.007 eV (0.5%), a wider cell (where the site was the same) by 0.009 eV (0.7%), and more held layers by 0.07 eV (5.0%), where the percentages are of those energies' mean size. The film is taken to be this form of the crystal, though it may grow in another, or be amorphous.", "method": "Plane-wave PAW DFT in our DFT code. rev-vdW-DF2 made the structures and vibrations, from starts that learned potentials proposed, and r²SCAN+rVV10, optB88-vdW and RPBE are single points on those structures. optB88-vdW is close kin to rev-vdW-DF2, so their agreement shows little. RPBE has no dispersion, so it binds large fragments too weakly, to the slab and to each other. A star marks what is adsorbed. Energies are electronic, with no zero-point energy unless they say so. PET-MAD ran with D3 dispersion. The slab is Ni48Si24, with its lowest 32 atoms held, in a cell of 1.05 nm² by 25 Å, with a dipole correction. Its k-mesh is 2×2 shifted for structures and 3×3 for energies, which are extrapolated from a Gaussian smearing of 0.2 eV. Each energy had a search for lower electronic states. rev-vdW-DF2's also tested for a magnet, and the other methods have spin only where it found one. In a bond or a structure the slab's atoms are marked (s) and the layer's (l), and z is from the slab's highest atom under the layer alone. Atoms count as bonded within 1.22 times the sum of their covalent radii plus 0.1 Å, and hollows of different stacking aren't told apart. Wavenumbers are with the slab held still, so by the reduced mass the stretch of a bond to one of its atoms is too low, by up to about half where that atom is much the lighter. The layer is held still too, so the stretch of a heavy atom's bond to one of its light atoms can be several times too low. The layer's copies are spectators, and whatever the equation names is added to them. Every structure has that same count, which stay whole on the slab but are arranged anew, and its energy is taken against the layer alone, as its own search arranged it, which needn't be the lowest way. What is added can squeeze the spectators into the rest of a small cell, which can cost more than on a wide face at this coverage. Only a metal atom that is added, bare or in a complex, may bond to spectators, and not if one of its ligands is their like. Any other bond to one counts as another species, and so as another step. Whether such a layer would form, or last at a process's temperature, isn't tested here. Each reactant and product is at its lowest found, in a cell of its own with the whole layer. But Si3H8* was sought by landing the free molecule, so a lower form may lie behind a barrier. A path may pass through such a form, and the values still count from the given one.", "the_layer_alone_in_rev-vdW-DF2": {"copies_by_their_bonds": {"C to 1 Ni (×3)": 3}}, "search": "The learned potential PET-MAD began 18 scans and 40 guesses with the bonds half made, tried tops in 32 further arrangements of the spectators, and refined the lowest. DFT tried 2 of its lowest paths, and a lower one may exist. Moves between sites, of the spectators too, are taken to be faster than the step.", "known_errors": ["Against 15 barriers of small molecules on Ru, Rh, Ir and NiAl, derived from measurements (three are those of functionals that match molecular beams, one of them RPBE), the mean absolute error was 0.41 eV (46% of the mean size) in rev-vdW-DF2, 0.50 (55%) in r²SCAN+rVV10, 0.35 (39%) in optB88-vdW and 0.16 (18%) in RPBE. On average rev-vdW-DF2 put the 7 from the gas 0.56 eV (77%) too low, the 5 splittings on the surface 0.29 eV (31%) too low and the 3 recombinations 0.28 eV (22%) too high. In rev-vdW-DF2, 29 differences between them of over 0.2 eV (0.87 on average) were 58% off, and 86% had the right sign. So rev-vdW-DF2 missed our pass mark (0.2 eV and 25%, with differences under 50% off and 85% right in sign). RPBE met it. Trends between faces are barely tested. No measured case had a halogen, a precursor or a large ligand, or was on Mo or a silicide.", "That check is of clean faces. Among spectators only two values were checked, water's binding among O on Ru and CO's barrier to burning among O on Rh (with 0.44 of a layer, against the measured 0.5), and the mean absolute error was 0.18 eV (20% of the mean size) in rev-vdW-DF2, 0.33 (37%) in r²SCAN+rVV10, 0.18 (21%) in optB88-vdW and 0.27 (30%) in RPBE. These are too few for a pass.", "A lower arrangement may exist. A fragment that is no step's reactant has seldom had such a start.", "Of 161 random states and tops on covered faces, a search twice as long from another seed found one lower by over 0.1 eV for 29 (18%), by 1.12 eV at most, and only a higher one for 25. It found one for 1 of the 2 that had none.", "In 14 random cases with no spin in the narrower cells, VASP's r²SCAN+rVV10 gave the saddles' heights over their two ends within 0.008 eV of this program's on average (1.0% of their mean size), and 0.04 eV at worst."], "outcome": "The top is a saddle that was converged on DFT's forces, with a negative curvature along its mode. DFT relaxations from its two sides gave the structures before and after it. Those could stop at 0.05 eV/Å, so either may be a shelf and no true minimum.", "top_above_the_reactants_eV": {"covered": {"rev-vdW-DF2": 0.23, "r²SCAN+rVV10": 0.19, "optB88-vdW": 0.25, "RPBE": 0.27, "range": "0.08 eV, 34% of their mean size (0.06 eV without RPBE)"}, "clean": {"rev-vdW-DF2": 0.49, "r²SCAN+rVV10": 0.52, "optB88-vdW": 0.48, "RPBE": 0.29}}, "top_above_the_free_molecule_eV": {"covered": {"rev-vdW-DF2": -1.89, "r²SCAN+rVV10": -2.38, "optB88-vdW": -1.64, "RPBE": -0.03, "range": "2.35 eV, 158% of their mean size (0.74 eV without RPBE)", "signs": "too near zero to tell"}, "clean": {"rev-vdW-DF2": -3.01, "r²SCAN+rVV10": -3.42, "optB88-vdW": -2.74, "RPBE": -1.93}}, "top_above_the_products_eV": {"covered": {"rev-vdW-DF2": 0.36, "r²SCAN+rVV10": 0.34, "optB88-vdW": 0.33, "RPBE": 0.34, "range": "0.03 eV, 9% of their mean size (0.03 eV without RPBE)"}, "clean": {"rev-vdW-DF2": 1.27, "r²SCAN+rVV10": 1.51, "optB88-vdW": 0.95, "RPBE": 0.95}}, "reaction_energy_eV": {"clean": {"rev-vdW-DF2": -0.78, "r²SCAN+rVV10": -0.99, "optB88-vdW": -0.46, "RPBE": -0.66}}, "rise_of_the_top_from_the_clean_face_eV": {"rev-vdW-DF2": 1.11, "r²SCAN+rVV10": 1.04, "optB88-vdW": 1.09, "RPBE": 1.9, "range": "0.86 eV, 67% of their mean size (0.07 eV without RPBE)", "signs": "agree"}, "entrance": "PET-MAD pressed the molecule through the layer onto the slab and lifted it off in several ways, and DFT relaxed only the highest point of the lowest one or two, with the height of its centre held and springs that keep its bonds from stretching far, which can raise it. A point whose layer then moved by over 0.8 Å is passed over, so the easiest way in may be lower. It lay 4.9 Å from the slab, and at -0.28 eV against the free molecule in rev-vdW-DF2. So no clear barrier over the gas was seen, but the potential may hide one further in. The layer moved by up to 0.3 Å in that relaxation, so a point further in may lie higher.", "rates": {"about": "By transition-state theory, at kT/h over the highest in free energy of the top and the two sides, with no tunnelling, diffusion or count of equivalent paths. Where two fragments meet, a constant is per site, and is to be multiplied by both coverages. The adsorbate's atoms vibrate harmonically on a rigid slab, with imaginary modes and those under 50 cm⁻¹ raised to that, which understates the entropy of what is loosely bound. They leave out the layer's own vibrations and the entropy of its arrangements.", "°C": [200, 300, 400], "forward": {"rev-vdW-DF2_zero_point_change_to_the_top_eV": -0.05, "rev-vdW-DF2_prefactor_over_the_top_at_300_°C_per_s": "1.1e+13", "log10_rate_constant_per_s": {"rev-vdW-DF2": [11.0, 11.4, 11.7], "r²SCAN+rVV10": [11.5, 11.8, 12.0], "optB88-vdW": [10.8, 11.3, 11.6], "RPBE": [10.6, 11.1, 11.4], "range": [0.9, 0.7, 0.6], "range_without_RPBE": [0.7, 0.5, 0.4]}}, "backward": {"rev-vdW-DF2_zero_point_change_to_the_top_eV": -0.01, "rev-vdW-DF2_prefactor_over_the_top_at_300_°C_per_s": "6.3e+12", "log10_rate_constant_per_s": {"rev-vdW-DF2": [9.1, 9.8, 10.2], "r²SCAN+rVV10": [9.3, 9.9, 10.4], "optB88-vdW": [9.4, 10.0, 10.5], "RPBE": [9.3, 9.9, 10.4], "range": [0.3, 0.2, 0.3], "range_without_RPBE": [0.3, 0.2, 0.3]}}, "from_the_gas": {"about": "Of an ideal gas that is trapped at every collision, and then either leaves or takes this step, on 15 sites a nm². It assumes a free way to where the path begins, which may be a ready hole in the layer, so the real chance may be orders of magnitude lower.", "collisions_per_site_and_s_at_10_Pa": [8400.0, 7600.0, 7000.0], "log10_chance_per_collision_if_the_way_in_is_free": {"rev-vdW-DF2": [0.0, 0.0, 0.0], "r²SCAN+rVV10": [0.0, 0.0, 0.0], "optB88-vdW": [0.0, 0.0, 0.0], "RPBE": [-6.5, -6.5, -6.5], "range": [6.5, 6.5, 6.5], "range_without_RPBE": [0.0, 0.0, 0.0]}}}, "in_rev-vdW-DF2": {"apart": {"Si3H8*": "Si to 1 Ni; Si to 2 Ni (×2); H to 1 Ni (×3)", "H*": "H to 2 Ni", "SiH3SiHSiH3*": "Si to 1 Ni; Si to 2 Ni and 1 Si; Si to 2 Ni; H to 1 Ni (×2)"}, "along_the_path": {"before": {"eV_against_the_top_on_the_structures_mesh": -0.04, "parting_Si5–H6_Å": 1.74, "bonded": "Si to 1 Ni; Si to 2 Ni and 1 Si; H to 1 Ni (×3); Si to 2 Ni"}, "top": {"eV_against_the_top_on_the_structures_mesh": 0.0, "parting_Si5–H6_Å": 2.14, "bonded": "Si to 1 Ni; Si to 2 Ni and 1 Si; H to 1 Ni (×3); Si to 2 Ni"}, "after": {"eV_against_the_top_on_the_structures_mesh": 0.0, "parting_Si5–H6_Å": 2.32, "bonded": "Si to 1 Ni; Si to 2 Ni and 1 Si; H to 1 Ni and 1 Si; Si to 2 Ni; H to 1 Ni (×2)"}}, "at_the_top": {"bonds_to_the_slab_Å": {"Si1–Ni(s)": [2.29], "Si5–Ni(s)": [2.26, 2.29], "Si5–Si(s)": [2.9], "H6–Ni(s)": [1.55], "Si8–Ni(s)": [2.24, 2.39], "H10–Ni(s)": [1.55], "H11–Ni(s)": [1.56]}, "own_bonds_Å": {"Si1–H2": 1.49, "Si1–H3": 1.52, "Si1–H4": 1.5, "Si1–Si5": 2.66, "Si5–H7": 1.5, "Si5–Si8": 2.35, "Si8–H9": 1.5, "Si8–H10": 1.74, "Si8–H11": 1.69}, "bader_charge_e": 0.04, "bader_charges_e": {"Si1": 1.9, "Si5": 1.0, "Si8": 1.47}, "work_function_eV": {"the_layer_alone": 4.24, "with_it": 4.4}, "wavenumbers_cm-1": "261i 119 157 170 201 219 242 283 284 322 381 404 424 446 493 515 604 619 659 749 880 898 949 1022 1151 1648 1656 1702 1991 2075 2096 2100 2159", "to_the_nearest_spectators_Å": ["H2–H(l) 1.76", "Si1–H(l) 2.79", "Si1–H(l) 2.86"], "structure_Å": "Si1 0.00 0.00 2.14; H2 -1.46 -0.31 2.18; H3 0.05 1.02 3.26; H4 0.68 -1.19 2.75; Si5 1.38 2.17 1.47; H6 3.07 3.22 0.68; H7 2.17 2.05 2.74; Si8 -0.38 3.73 1.49; H9 -0.76 4.35 2.81; H10 -1.86 2.83 1.39; H11 0.21 5.20 0.91; Ni(s) 0.79 0.51 0.05; Si(s) 0.35 2.67 -1.19; Ni(s) 2.54 2.35 -0.49; Ni(s) -0.09 4.88 -0.58; Ni(s) -1.77 3.08 -0.14; H(l) -2.90 -0.10 1.19; H(l) 2.72 -0.64 2.10; H(l) -1.75 -2.24 1.90"}}, "doubts": ["Some of these results are doubtful; see the notes after them."], "notes_on_the_results": {"doubts": ["On PET-MAD 12 of 56 starts of Si3H8* broke up, so it may split where it reaches the slab, as most of those starts put it in a ready hole in the layer. Its state is only the lowest that stayed whole.", "On PET-MAD 71 of 112 starts of Si3H8* on the clean face broke up, so it may split as it lands. Its state is only the lowest that stayed whole.", "In rev-vdW-DF2 1 of 6 starts of SiH3SiHSiH3* didn't stay as they were. The lowest of those became SiH3SiHSiH2* + H*, 0.36 eV above the given state, which may be short-lived.", "SiH3SiHSiH3* on the clean face is 0.74 eV higher in rev-vdW-DF2 in the lowest pose found with no bond past the usual limit.", "In rev-vdW-DF2 1 of 7 starts of SiH3SiHSiH3* on the clean face didn't stay as they were. The lowest of those became 2 SiH3* + SiH*, 0.01 eV above the given state, which may be short-lived."]}, "run_times": ["a search for a fragment's layers with the learned potential PET-MAD (152 atoms): 7,235 s on 16 vCPUs (AMD EPYC).", "anneals by molecular dynamics, and relaxations with a learned potential, and not DFT (96 atoms): 108 s on one shared H100.", "relaxations with a learned potential, and not DFT (96 atoms): 2 s on one shared H100.", "rev-vdW-DF2 relaxation of a slab in our DFT code, 5 runs (96 atoms): 134 to 416 s each on 16 vCPUs (AMD EPYC, Intel Xeon).", "rev-vdW-DF2 single point on a slab in our DFT code, with a search for lower electronic states, 3 runs (96 to 107 atoms): 38 to 431 s each on 16 vCPUs (AMD EPYC).", "a search for a fragment's poses with the learned potential PET-MAD (83 atoms): 1,081 s on 16 vCPUs (AMD EPYC).", "a search for a step's saddles with the learned potential PET-MAD, 2 runs (83 to 107 atoms): 1,136 to 2,689 s each on 16 vCPUs (AMD EPYC, Intel Xeon).", "a search for a fragment's poses among spectators with the learned potential PET-MAD (107 atoms): 1,103 s on 16 vCPUs (AMD EPYC).", "rev-vdW-DF2 search for a saddle and its ends in our DFT code, with the learned potential PET-MAD choosing the steps (107 atoms): 669 s on 16 vCPUs (Intel Xeon).", "r²SCAN+rVV10 single point on a slab in our DFT code, with a search for lower electronic states, 2 runs (96 to 107 atoms): 183 to 264 s each on 16 vCPUs (AMD EPYC, Intel Xeon).", "optB88-vdW single point on a slab in our DFT code, with a search for lower electronic states, 2 runs (96 to 107 atoms): 65 to 97 s each on 16 vCPUs (AMD EPYC, Intel Xeon).", "RPBE single point on a slab in our DFT code, with a search for lower electronic states, 2 runs (96 to 107 atoms): 63 to 133 s each on 16 vCPUs (AMD EPYC, Intel Xeon).", "rev-vdW-DF2 force constants of an adsorbate by finite differences in our DFT code, 2 runs (107 atoms): 508 to 762 s each on 16 vCPUs (AMD EPYC)."]}